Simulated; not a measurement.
{"formula": "Rb2Al2Sb2O7", "space_group": "P-3m1", "property": "Seebeck coefficient against doping and temperature", "of": {"carriers": "electrons"}, "method": {"name": "Boltzmann equation at a constant relaxation time, on r²SCAN's bands with spin–orbit coupling", "program": "The DFT code and BoltzTraP2 26.3.1", "known_error": "In our only tests with gaps over 1 eV in r²SCAN, on three oxides and TiCoSb, whose gaps reach 2.2 eV, it fell short of all 14 measured coefficients, typically by a third. Our checks add no k-points between the lines that a note describes, so a value can occasionally be off by several times what they show, above all where many bands cross near an edge, as in a supercell."}, "notes": ["Each mass is that of one parabolic band with as many electrons and the same conductivity or Seebeck coefficient.", "The values without an axis are for grains of all orientations side by side.", "While one sign of carrier conducts, the coefficient depends on how the relaxation time changes with energy, and not on its length. The second set of values has scattering in proportion to the density of states, which in doped crystals missed measurements by more, nearly always falling short, and sometimes had the wrong sign.", "The highest power factor is sought among the dopings of 10¹⁷ to 10²¹ per cm³ that give the coefficient the carriers' own sign, and leave the Fermi level within 0.5 eV of the gap.", "Doping only moves the Fermi level in the static crystal's bands, which is crude at 10²¹ per cm³. Phonon drag and polarons are left out, and whether the crystal can be so doped or so heated isn't calculated.", "The remaining notes are on the crystal's structure and ground state.", "The gap in r²SCAN is typically 20 to 30% too narrow, by our tests."], "values": {"net_doping_per_cm3": [1e+18, 1e+19, 1e+20, 1e+21], "seebeck_coefficient_microvolt_per_K": {"300 K": [-518, -322, -145, -41], "600 K": [-615, -418, -227, -76], "900 K": [-669, -471, -276, -102]}, "seebeck_coefficient_with_scattering_by_density_of_states_microvolt_per_K": {"300 K": [-466, -271, -101, -24], "600 K": [-556, -359, -171, -37], "900 K": [-609, -411, -218, -52]}, "seebeck_coefficient_by_axis_microvolt_per_K": {"a": {"300 K": [-520, -324, -148, -46], "600 K": [-621, -423, -233, -81], "900 K": [-675, -477, -282, -106]}, "c": {"300 K": [-511, -314, -133, 1], "600 K": [-587, -389, -195, -32], "900 K": [-631, -433, -237, -72]}}, "conductivity_over_relaxation_time_1e18_per_ohm_m_s": {"300 K": [0.037, 0.37, 3.6, 29], "600 K": [0.034, 0.34, 3.3, 27], "900 K": [0.03, 0.3, 3.0, 24]}, "conductivity_over_relaxation_time_by_axis_1e18_per_ohm_m_s": {"a": {"300 K": [0.045, 0.45, 4.4, 39], "600 K": [0.042, 0.42, 4.2, 37], "900 K": [0.039, 0.39, 3.9, 33]}, "c": {"300 K": [0.021, 0.21, 2.0, 8.2], "600 K": [0.017, 0.17, 1.6, 7.6], "900 K": [0.013, 0.13, 1.2, 6.9]}}, "fermi_level_above_the_conduction_band_bottom_eV": {"300 K": [-0.09, -0.03, 0.05, 0.25], "600 K": [-0.24, -0.12, 0.01, 0.24], "900 K": [-0.41, -0.23, -0.05, 0.21]}, "conductivity_mass_in_electron_masses": {"300 K": [0.76, 0.76, 0.79, 0.98], "600 K": [0.83, 0.83, 0.85, 1.0], "900 K": [0.93, 0.93, 0.95, 1.2]}, "seebeck_mass_in_electron_masses": {"300 K": [1.2, 1.2, 1.3, 1.4], "600 K": [1.3, 1.3, 1.3, 1.3], "900 K": [1.3, 1.3, 1.3, 1.2]}, "highest_power_factor_over_relaxation_time_1e10_W_per_m_K2_s": {"300 K": 7.6, "600 K": 21, "900 K": 31}, "doping_at_that_power_factor_per_cm3": {"300 K": 1e+20, "600 K": 3e+20, "900 K": 4e+20}, "seebeck_coefficient_at_that_power_factor_microvolt_per_K": {"300 K": -126, "600 K": -141, "900 K": -162}, "gap_of_these_bands_eV": 3.96}, "structure": {"cell": {"a": 5.686, "c": 8.399}, "sites": [["Rb", "2d", "1/3", "2/3", 0.4071], ["Al", "2c", 0, 0, 0.2037], ["Sb", "2d", "1/3", "2/3", 0.848], ["O", "1a", 0, 0, 0], ["O", "6i", 0.1679, 0.8321, 0.7202]], "relaxed_in": "r²SCAN", "starting_structure": "a calculated one from the Materials Project"}, "ground_state": {"method": "r²SCAN", "program": "dft", "energy_above_hull_meV_per_atom": 0, "magnetic_order": "none"}, "notes_on_the_results": {"notes": ["The bands have a gap of 3.96 eV, against a gap of 3.96 eV without spin–orbit coupling.", "Within 0.3 eV of their bottom, the conduction bands have minima at K (2 valleys). Valleys with a barrier of under 15 meV between them count as one. Where two bands cross, the interpolation can make the crossing look like a valley.", "The sums count the calculated bands' states within 1.2 eV of the band edges, with BoltzTraP2's limit on the Fermi function's argument (fd._FD_XMAX) set to 60. For the second set, our script finds the mean squared velocity at each energy in bins of 0.005 meV, on up to eight randomly shifted k-meshes.", "BoltzTraP2 interpolated the bands from 252 k-points that symmetry leaves distinct, and misses further points near the edges by about 2 meV. The crystal's lattice planes lie up to 8.4 Å apart, so each k-point near a band edge was put on a line of 20 across the zone, at right angles to those planes. As a check, the sums were repeated with lines of half as many, and with a Fourier series that is smoother from one line to the next, each time with other random shifts. That changes the given tables of Seebeck coefficients and conductivities by 1% or less, with a coefficient's size taken as at least 86 μV/K and at most 500."]}, "run_times": {"this_property": ["r²SCAN+SOC single point with band energies, 2 runs (13 atoms, 48 k-points): 14 s (bands at 31 k-points) and 19 s (bands at 76 k-points) on 16 vCPUs (AMD EPYC).", "r²SCAN+SOC single point with band energies (13 atoms, 48 k-points, bands at 191 k-points): 66 s on 16 vCPUs (Intel Xeon).", "BoltzTraP2, band interpolation and Boltzmann transport, 3 runs (13 atoms, 10 bands): from 28 s (132 irreducible k-points) to 32 s (252 irreducible k-points) on 4 vCPUs (AMD EPYC), summing to 90 s.", "BoltzTraP2, band interpolation and search for valleys (13 atoms, 10 bands, 67 irreducible k-points): 2 s on 4 vCPUs (Intel Xeon).", "Together these used 33 vCPU-minutes."]}}